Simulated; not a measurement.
{"formula": "BaCaMg2Au4", "space_group": "R-3m", "property": "Mössbauer parameters", "of": {"nucleus": "197Au"}, "method": {"name": "r²SCAN", "program": "dft", "known_error": "Those of linear gold(I) were 11 to 38% too small, and those of square-planar gold(III) up to 1.9 mm/s off, most of all where the measured one is near zero."}, "notes": ["Spin–orbit coupling is left out, which can move the gradients at and beside Au. In our tests it moved some heavy elements' by next to nothing, and Bi's in Bi₂Se₃ by over half.", "The line was fitted to shifts from −1.47 to +2.45 mm/s, so one outside that range may be further off."], "values": {"sites": {"Au1": {"isomer_shift_mm_per_s": null, "quadrupole_splitting_mm_per_s": 1.77, "Vzz_1e21_V_per_m2": 16.6, "asymmetry": 0, "Vzz_axis": "along c"}, "Au2": {"isomer_shift_mm_per_s": null, "quadrupole_splitting_mm_per_s": 2.29, "Vzz_1e21_V_per_m2": 21.6, "asymmetry": 0, "Vzz_axis": "along c (towards a neighbouring Ca)"}}}, "structure": {"cell": {"a": 4.684, "c": 31.086}, "sites": [["Ba", "3a", 0, 0, 0], ["Ca", "3b", 0, 0, 0.5], ["Mg", "6c", 0, 0, 0.2412], ["Au", "6c", 0, 0, 0.1105], ["Au", "6c", 0, 0, 0.4036]], "relaxed_in": "r²SCAN", "starting_structure": "a calculated one from the Alexandria database"}, "ground_state": {"method": "r²SCAN", "program": "dft", "energy_above_hull_meV_per_atom": 31, "magnetic_order": "none"}, "notes_on_the_results": {"notes": ["The parameters are for atoms at rest. Velocities are for the γ ray of 77.3 keV. The splitting has the sign of eQVzz, for the ground level's tabulated quadrupole moment Q of +547 mb (Stone, IAEA, INDC(NDS)-0833, 2021). A site's number counts its element's sites in the structure's order.", "At Au1 the isomer shift comes out as +5.40 mm/s.", "At Au2 the isomer shift comes out as +5.64 mm/s.", "By Löwdin's projections in the DFT code, Au1's d orbitals hold 9.78 electrons, and dxy + dx²−y² − (dxz + dyz)/2 − dz² is −0.01, with z along the axis of Vzz; Au2's d orbitals hold 9.77 electrons, and dxy + dx²−y² − (dxz + dyz)/2 − dz² is +0.01, with z along the axis of Vzz. These counts move charge from anions to cations, so they compare only between sites with like neighbours, and to about 0.03 electron. A positive imbalance makes Vzz more positive, but uneven p orbitals, which aren't counted, often outweigh it.", "The isomer shift is against a source in Pt, from the density at the nucleus by a straight line that is fitted to the measured shifts of 12 sites. It misses those by nearly a fifth of their range, so the shift isn't given as a value."]}, "run_times": {"this_property": ["r²SCAN single point with electric field gradients (8 atoms, 2,700 k-points): 77 s on 4 vCPUs (Intel Xeon).", "r²SCAN single point with electric field gradients on a coarser k-mesh as a check (8 atoms, 968 k-points): 31 s on 4 vCPUs (Intel Xeon).", "r²SCAN single point (8 atoms, 578 k-points): 26 s on 4 vCPUs (AMD EPYC).", "Together these used 8.9 vCPU-minutes."]}}